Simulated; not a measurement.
{"material": "amorphous Hf₄₀Ta₂₃Te₃₇ oxide", "family": "optical oxide films and glasses", "design": {"base": "Hf", "second": "Ta", "second_percent": 23, "third": "Te", "third_percent": 37, "fourth": null, "fourth_percent": 0}, "nominal_atomic_percent": {"Hf": 12.84, "O": 67.9, "Ta": 7.38, "Te": 11.88}, "method": "One cell of this glass, which learned potentials quenched from the melt and DFT then relaxed. One cell's values scatter about the glass's. Springs kept the hot anions from pairing. So fast a quench leaves more disorder than a real glass has, and the composition may really crystallise or unmix. VASP then calculated the cells in r²SCAN+rVV10 at one k-point, without spin. A cell counts as relaxed if no force is over 0.15 eV/Å. A learned potential proposes how the ions follow a strain or a field, and directions in which it slides are pinned. That can leave one cell's modulus a fifth too high. The moduli are Voigt's averages, an upper bound. Neighbours are counted within 1.32 times the cation's usual distance to its three nearest anions, and their means are over the cations. The mean bond length averages each kind of bond's median. The formation energy is from the elements' crystals and molecules, whose runs had their own cutoff and k-meshes, with no correction. The electrons' responses are plain r²SCAN's. The spectrum is of independent electrons on a finer mesh, with the empty bands raised by HSE06's shift. Tauc's line is fitted where α is 30,000 to 200,000 per cm, and no gap is given where it ends well below the cells' lowest transitions. The index is at 633 nm, from ε∞ in a finite field, with that spectrum's dispersion.", "check_against_measurements": {"summary": "Against measurements on dense films and bulk glasses of oxides and oxynitrides, this method's mean error, and its root-mean-square error in a change, were: density 1% low and 5% (45 cases); Young's modulus 18% low and 21% (29 cases); index 1% high and 3% (34 cases); dielectric constant κ 3% low and 37% (76 cases); Tauc gap 13% low and 23% (31 cases, and 1 with no value). Over amorphous materials of all sorts, they were 1% high and 2% for 50 bond lengths, and 1% high and 13% for 53 coordination numbers. No formation energy or thermal conductivity was compared.", "properties": {"density": {"bar": "met", "least_change_taken_as_resolved": "12%"}, "Young's modulus": {"bar": "missed, with an error in a change of 21% (23% among films), against a bar of 11% and 64% for predicting no change", "least_change_taken_as_resolved": "26%"}, "refractive index": {"bar": "missed, with an error in a change of 4.1% among films, against a bar of 3.5% and 19% for predicting no change", "least_change_taken_as_resolved": "7%"}, "dielectric constant κ": {"bar": "missed, with an error in a change of 37% (45% among films), against a bar of 15% and 90% for predicting no change", "least_change_taken_as_resolved": "57%"}, "Tauc gap": {"bar": "missed, with an error in a change of 23%, against a bar of 9% and 39% for predicting no change", "least_change_taken_as_resolved": "26%"}, "mean bond length": {"bar": "missed, with an error in a change of 2.7% among films, against a bar of 2% and 22% for predicting no change", "least_change_taken_as_resolved": "4%"}, "mean coordination number": {"bar": "missed, with an error in a change of 13% (15% among films), against a bar of 10% and 69% for predicting no change", "least_change_taken_as_resolved": "17%"}}}, "atoms_in_the_cell": {"Hf": 13, "O": 65, "Ta": 6, "Te": 12}, "density_g_per_cm3": 7.147, "youngs_modulus_gpa": 88.368, "mean_coordination": 5.355, "mean_bond_length_angstrom": 2.035, "formation_energy_ev_per_atom": -2.58, "static_dielectric_constant": 16.815, "refractive_index": 2.078, "tauc_gap_ev": 3.862, "bulk_modulus_gpa": 60.759, "shear_modulus_gpa": 35.134, "electronic_dielectric_constant": 4.135, "hse06_gap_between_levels_at_gamma_ev": 3.87, "failures": [], "structure_from_the_learned_potential": {"cubic_cell_side_angstrom": 11.145, "positions_angstrom": {"Hf": [[8.454, 1.205, 6.97], [9.314, 9.586, 7.693], [2.907, 1.303, 6.996], [10.798, 0.891, 1.922], [6.828, 7.428, 3.571], [10.782, 1.699, 9.07], [8.083, 3.84, 8.484], [9.605, 6.207, 6.44], [7.88, 1.895, 3.692], [5.436, 3.1, 5.8], [2.387, 3.758, 9.418], [5.704, 10.732, 4.703], [4.408, 8.59, 1.546]], "O": [[6.85, 2.603, 7.316], [4.081, 2.47, 8.585], [11.141, 6.341, 3.002], [6.435, 5.65, 2.688], [10.853, 2.672, 3.154], [4.985, 7.294, 9.806], [8.621, 1.805, 9.216], [8.288, 2.762, 1.865], [8.686, 7.78, 7.095], [6.183, 6.837, 5.334], [7.014, 0.836, 0.413], [4.185, 4.071, 1.699], [10.271, 0.349, 7.706], [0.14, 10.907, 3.653], [9.686, 2.989, 7.437], [8.732, 7.384, 2.118], [4.975, 4.949, 6.892], [7.797, 10.671, 7.941], [4.654, 10.217, 2.847], [10.048, 1.617, 0.103], [4.818, 7.592, 3.293], [0.804, 0.207, 9.868], [7.802, 6.979, 10.557], [2.654, 6.238, 2.977], [9.391, 1.882, 5.15], [6.6, 3.01, 10.053], [1.494, 8.751, 4.078], [7.404, 9.396, 4.057], [9.904, 4.558, 4.889], [10.142, 9.123, 9.508], [9.883, 5.536, 8.449], [6.773, 3.318, 4.429], [7.289, 0.699, 5.352], [3.256, 3.062, 6.097], [8.832, 4.122, 10.472], [1.666, 0.417, 5.689], [1.529, 2.167, 8.22], [9.007, 0.18, 2.932], [4.73, 1.159, 5.676], [2.192, 4.96, 7.78], [3.96, 1.565, 2.348], [2.285, 3.016, 0.111], [0.216, 3.663, 9.736], [4.899, 10.136, 0.34], [6.491, 8.344, 1.527], [3.636, 10.764, 7.91], [2.491, 8.047, 8.927], [3.643, 9.827, 5.244], [2.917, 6.874, 5.649], [6.63, 5.286, 8.922], [9.528, 10.221, 5.729], [3.934, 5.061, 9.959], [1.467, 4.853, 4.968], [2.662, 8.299, 0.527], [0.078, 7.027, 5.746], [4.416, 6.556, 0.94], [4.554, 1.577, 11.059], [8.695, 6.646, 4.473], [4.346, 4.596, 4.48], [6.382, 0.781, 3.003], [5.816, 9.594, 6.449], [10.715, 10.153, 0.967], [1.542, 1.112, 1.713], [7.759, 5.165, 6.785], [1.474, 5.736, 10.256]], "Ta": [[4.515, 5.538, 2.83], [8.224, 2.27, 0.056], [1.464, 6.845, 4.331], [5.258, 0.472, 1.435], [2.981, 5.005, 6.118], [2.999, 7.024, 10.291]], "Te": [[6.283, 6.388, 7.164], [10.969, 2.956, 5.039], [2.599, 2.83, 1.943], [5.701, 5.684, 10.631], [9.447, 5.593, 3.076], [0.524, 9.648, 10.552], [4.081, 9.145, 7.013], [10.564, 5.301, 10.206], [5.493, 1.515, 9.447], [2.04, 10.593, 4.065], [8.115, 8.371, 0.557], [9.41, 9.734, 3.946]]}}, "structure_relaxed_by_dft": {"cubic_cell_side_angstrom": 11.157, "positions_angstrom": {"Hf": [[8.462, 1.195, 6.953], [9.323, 9.612, 7.724], [2.914, 1.303, 6.998], [10.776, 0.923, 1.929], [6.834, 7.421, 3.59], [10.806, 1.691, 9.076], [8.093, 3.845, 8.476], [9.63, 6.222, 6.454], [7.864, 1.914, 3.685], [5.443, 3.115, 5.809], [2.395, 3.753, 9.422], [5.697, 10.757, 4.697], [4.423, 8.58, 1.55]], "O": [[6.86, 2.606, 7.315], [4.093, 2.448, 8.593], [0.004, 6.39, 3.021], [6.441, 5.643, 2.718], [10.862, 2.684, 3.177], [4.986, 7.264, 9.817], [8.645, 1.826, 9.205], [8.347, 2.744, 1.86], [8.721, 7.808, 7.091], [6.203, 6.848, 5.365], [7.026, 0.836, 0.417], [4.197, 4.039, 1.718], [10.278, 0.343, 7.714], [0.128, 10.941, 3.66], [9.701, 2.996, 7.418], [8.75, 7.374, 2.106], [5.0, 4.971, 6.904], [7.796, 10.697, 7.957], [4.678, 10.213, 2.836], [10.059, 1.621, 0.082], [4.831, 7.59, 3.312], [0.789, 0.195, 9.88], [7.79, 7.005, 10.566], [2.662, 6.25, 2.992], [9.39, 1.908, 5.14], [6.601, 2.978, 10.054], [1.473, 8.786, 4.124], [7.404, 9.407, 4.049], [9.926, 4.583, 4.899], [10.139, 9.158, 9.555], [9.926, 5.54, 8.449], [6.774, 3.34, 4.435], [7.276, 0.716, 5.337], [3.275, 3.077, 6.136], [8.842, 4.132, 10.468], [1.668, 0.399, 5.701], [1.532, 2.17, 8.226], [8.995, 0.184, 2.957], [4.723, 1.173, 5.677], [2.217, 4.973, 7.8], [3.927, 1.526, 2.327], [2.328, 3.007, 0.096], [0.212, 3.657, 9.751], [4.936, 10.108, 0.328], [6.501, 8.31, 1.532], [3.671, 10.779, 7.887], [2.446, 8.025, 8.931], [3.643, 9.852, 5.234], [2.936, 6.905, 5.672], [6.625, 5.267, 8.932], [9.48, 10.282, 5.744], [3.952, 5.036, 9.978], [1.483, 4.871, 4.982], [2.674, 8.277, 0.529], [0.097, 7.034, 5.766], [4.429, 6.537, 0.955], [4.566, 1.544, 11.052], [8.712, 6.662, 4.477], [4.342, 4.6, 4.498], [6.366, 0.802, 2.999], [5.817, 9.594, 6.426], [10.708, 10.2, 0.97], [1.506, 1.134, 1.679], [7.778, 5.186, 6.797], [1.475, 5.717, 10.284]], "Ta": [[4.514, 5.533, 2.829], [8.233, 2.27, 0.037], [1.474, 6.866, 4.355], [5.265, 0.45, 1.42], [2.999, 5.025, 6.128], [2.996, 7.014, 10.287]], "Te": [[6.303, 6.402, 7.182], [10.958, 2.97, 5.058], [2.601, 2.813, 1.926], [5.701, 5.66, 10.641], [9.481, 5.631, 3.08], [0.512, 9.669, 10.592], [4.083, 9.166, 6.98], [10.574, 5.29, 10.214], [5.501, 1.494, 9.446], [2.007, 10.617, 4.068], [8.11, 8.374, 0.564], [9.391, 9.761, 3.971]]}}, "run_times": ["melt and quench on the learned potential PET-MAD-S 1.6 (with VASP's single points, to correct its pressure), 6 runs (96 to 103 atoms): 6,931 to 12,001 s each on 4 vCPUs (AMD EPYC).", "r²SCAN+rVV10 relaxation in VASP, 6 runs (96 to 103 atoms): 435 to 1,520 s each on 16 vCPUs (AMD EPYC).", "r²SCAN response to a field in VASP, 4 runs (96 to 103 atoms): 995 to 2,765 s each on 16 vCPUs (AMD EPYC, Intel Xeon).", "r²SCAN+rVV10 force constants in VASP, 4 runs (96 to 103 atoms): 605 to 895 s each on 16 vCPUs (AMD EPYC, Intel Xeon).", "r²SCAN+rVV10 elastic constants in VASP, 6 runs (96 to 103 atoms): 1,066 to 1,827 s each on 16 vCPUs (AMD EPYC).", "HSE06 levels in VASP, 4 runs (96 to 103 atoms): 241 to 293 s each on 16 vCPUs (AMD EPYC, Intel Xeon).", "r²SCAN optical spectrum in VASP, 4 runs (96 to 103 atoms): 460 to 1,073 s each on 16 vCPUs (AMD EPYC, Intel Xeon)."]}